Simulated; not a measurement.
{"formula": "RuPt2", "space_group": "I4/mmm", "property": "magnetic ground state among collinear orders", "method": {"name": "r²SCAN", "program": "dft", "known_error": "On metals with no moment on V to Ni or in an f shell in our tests, it told rightly whether a magnet has a net moment or is an antiferromagnet in 4 of 7, gave moments to 7 of 18 that have no magnetic order, and made weak magnets' moments several times too large. Its competing phases and elements may have used any of our builds. Put on one zero, their energies agreed within 0.13 meV per atom in nine of ten, but about one magnetic run in fifty ended in another state."}, "notes": ["The moments are spins alone, and a site's is that within a sphere whose radius is about 0.4 of its atom's shortest bond.", "The values with spin–orbit coupling rest on a further run, with no atom moved and the spins started along c. All the others leave it out.", "The magnetic orders were compared without spin–orbit coupling, which is strong on Ru, and can change which is lowest."], "caution": "Some of these results are doubtful; see the notes after them.", "structure": {"cell": {"a": 2.734, "c": 11.803}, "sites": [["Ru", "2a", 0, 0, 0], ["Pt", "4e", 0, 0, 0.3398]], "relaxed_in": "r²SCAN", "starting_structure": "a calculated one from the Alexandria database"}, "values": {"magnetic_order": "antiferromagnetic", "kind_of_order_is_decided_in_this_method": false, "net_moment_μB_per_formula_unit": 0.0, "site_moments_μB": {"Ru": [0.33, -0.33], "Pt": [0.05, -0.05]}, "with_spin_orbit": {"sizes_of_spin_moments_μB": {"Ru": 0.25}}, "without_it_on_the_same_k_points": {"sizes_of_spin_moments_μB": {"Ru": 0.37}}, "list_of_orders": [{"order": "the ground state's order (spins opposed in all of the Ru–Ru pairs at 6.21 Å)", "energy_meV_per_magnetic_atom": -1.7}, {"order": "parallel spins", "energy_meV_per_magnetic_atom": 0}, {"order": "no moments", "energy_meV_per_magnetic_atom": 4.1}]}, "ground_state": {"method": "r²SCAN", "program": "dft", "energy_above_hull_meV_per_atom": 28}, "notes_on_the_results": {"notes": ["By their coarse meshes of k-points, the list's energies can be several meV off.", "The magnetic order is undecided, since the lowest states are too close to rank with confidence. The values are for one of them. Spins are parallel out to 6.11 Å, and opposed in all of the Ru–Ru pairs at 6.21 Å and in all at 7.32 Å. The spins form alternating (001) layers, 5.9 Å apart. DFT often gives a metal weak moments that the real one lacks, so this one's may not be real.", "This is the lowest state found from seven collinear starts. The list's distances and energies, per Ru, are from rougher runs with fewer k-points, on the structure relaxed from parallel spins. With the full k-points, and relaxed only where that promised a gain, this state lies 1.9 meV per Ru below the state without moments. Relaxing this order promised next to no gain, so its structure is the one to which the parallel start relaxed."]}}